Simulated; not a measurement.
{"formula": "Zr6CoPd", "space_group": "I4/mmm", "property": "orbital make-up of the electronic states", "method": {"name": "r²SCAN, with Löwdin's projections of the states", "program": "our DFT code", "known_error": "In our tests on 61 crystals, our DFT code and VASP agreed within 0.05 eV on a centre and 1 point on a share nine times in ten, but another choice of orbitals often changes a share by 10 to 60% of itself, and typically moves a centre by 0.1 eV, or by 0.3 for an early metal's d and 0.7 for a metal's p."}, "notes": ["Our DFT code projects the states on free atoms' orbitals, made orthogonal by Löwdin's method, and our own script averages over energy, so counts and shares are approximate.", "A shell's centre is the mean energy of the middle 80% of its filled states, over all its element's atoms, and its marks are the means around their 10% and 90% points. Its count includes its share of the bonds, so a formally empty shell has one too.", "Energies are from the Fermi level, and states are counted down to −12 eV, or −17 for Zr 4d. A shell may have gaps between its marks, so its centre is a mean and needn't be a level. Weight in a distant band can pull a mark far out, and the centre too.", "Densities of states are of both spins, and are converged to about 5%, except beside narrow peaks and in dips. Those at the Fermi level are averaged over about 0.1 eV, so beside a steep edge they take in its tail.", "The rest of the states lies in shells that aren't named, such as most elements' outer s, or in no orbital, as between the atoms. Most metals' empty p shells aren't projected on, so their neighbours' counts and shares take in part of that weight.", "The remaining notes are on the crystal's structure and ground state.", "r²SCAN puts the magnetic metals Cr, Fe and Co too low in energy beside many of their compounds, so one that has been made can seem unstable, most of all where that element is among its competing phases.", "r²SCAN can give a metal moments that are too large, or that the real one lacks, and can choose the wrong order."], "structure": {"cell": {"a": 4.612, "c": 15.321}, "sites": [["Zr", "4e", 0, 0, 0.2483], ["Zr", "8g", 0, 0.5, 0.1092], ["Co", "2a", 0, 0, 0], ["Pd", "2b", 0, 0, 0.5]], "relaxed_in": "r²SCAN", "starting_structure": "a calculated one from the Alexandria database"}, "values": {"filled_shells": {"Zr 4d": {"electrons_per_atom": 3.1, "centre_eV": -1.51, "lower_mark_eV": -3.6, "upper_mark_eV": -0.3}, "Co 3d": {"electrons_per_atom": 7.8, "centre_eV": -2.24, "lower_mark_eV": -3.5, "upper_mark_eV": -1.1}, "Pd 4d": {"electrons_per_atom": 9.2, "centre_eV": -3.95, "lower_mark_eV": -4.4, "upper_mark_eV": -2.3}}, "states_at_the_fermi_level_per_eV_per_atom": 0.83, "mean_states_per_eV_per_atom_in_ranges_from_the_fermi_level": {"−1.5 to 0 eV": 1.17, "−0.3 to 0 eV": 0.96, "0 to 0.3 eV": 0.78, "0 to 1.5 eV": 1.01}, "shares_at_the_fermi_level_percent": {"Zr 4d": 72, "Co 3d": 5, "Pd 4d": 5, "the rest": 18}, "states_at_the_fermi_level_per_eV_per_atom_of_its_element": {"Zr 4d": 0.8, "Co 3d": 0.34, "Pd 4d": 0.32}}, "ground_state": {"method": "r²SCAN", "program": "our DFT code", "energy_above_hull_meV_per_atom": 50, "magnetic_order": "ferromagnetic"}, "notes_on_the_results": {"notes": ["Within 1.5 eV of the Fermi level the density of states, per eV and atom and averaged over about 0.1 eV, is highest (1.56) at −1.40 eV. It stays above half of that from −2.83 to +0.08 eV, which reaches beyond those 1.5 eV. Within 1.5 eV of the Fermi level it is lowest (0.76) at +0.15 eV."]}, "run_times": {"this_property": ["Our DFT code, r²SCAN single point with density of states, 2 runs (8 atoms, 15×15×15 k-mesh for the density of states, spin-polarised): 63 s (8×8×8 k-mesh) and 93 s (12×12×12 k-mesh) on 16 vCPUs (AMD EPYC)."]}}